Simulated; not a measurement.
{"formula": "La4BiSb2", "space_group": "I-42d", "property": "relaxed structure and formation energy", "method": {"name": "r²SCAN+rVV10", "program": "dft", "known_error": "On compounds with a large volume per atom in our tests, it missed measured formation enthalpies by 0.06 eV per atom and volumes by 1.7% on average. Its competing phases and elements may have used any of our builds. Put on one zero, their energies agreed within 0.13 meV per atom in nine of ten, but about one magnetic run in fifty ended in another state."}, "notes": ["A learned potential took the relaxation's first steps, and DFT finished it. No distortion of lower symmetry was looked for, except any that an order of spins or orbitals brings, so the crystal may be unstable against one.", "The values with spin–orbit coupling rest on a further run, with no atom moved and the spins started along c. All the others leave it out.", "The hull is built from a list of measured and predicted phases of these elements, in the same method. Most of those were relaxed by a learned potential and then loosely by DFT, which in a few left the potential's cell as it was.", "Without spin–orbit coupling, which lowers free atoms of Tl, Pb, Bi and Po, the cohesive energy is too high.", "The states at the Fermi level are averaged over about 0.1 eV.", "The formation energy is relative to double hcp La, rhombohedral Bi and rhombohedral Sb.", "Our list of phases has no other structure of this formula, so none was compared."], "caution": "Some of these results are doubtful; see the notes after them.", "values": {"formation_energy_eV_per_atom": -1.266, "energy_above_hull_meV_per_atom": 10, "cohesive_energy_eV_per_atom": 4.85, "band_gap_eV": 0.0, "states_at_fermi_level_per_eV_per_atom": 1.09, "unenhanced_sommerfeld_coefficient_mJ_per_K2_per_mol_of_atoms": 2.56, "density_g_per_cm3": 7.25, "volume_Å3_per_atom": 32.99, "magnetic_order": "ferromagnetic", "kind_of_order_is_decided_in_this_method": false, "net_moment_μB_per_formula_unit": 1.46, "formation_energy_with_spin_orbit_eV_per_atom": -1.262, "band_gap_with_spin_orbit_eV": 0.0, "states_at_fermi_level_with_spin_orbit_per_eV_per_atom": 1.08, "dimensions_of_bonding": 3, "is_polar": false, "nearest_neighbours_Å": {"La–Sb": 3.21, "La–Bi": 3.28}, "neighbours": {"La": "4 Sb (1 at 3.21, 1 at 3.23 and 2 at 3.51 Å), 2 Bi at 3.28 and 3.52 Å and 3 La (1 at 3.70, 1 at 3.73 and 1 at 3.84 Å)", "Bi": "8 La (4 at 3.28 and 4 at 3.52 Å)", "Sb": "8 La (2 at 3.21, 2 at 3.23 and 4 at 3.51 Å)"}, "lowest_mixture_of_other_formulas": [{"formula": "La4Sb3", "space_group": "I-43d", "share_of_atoms": 0.5, "formation_energy_eV_per_atom": -1.338, "structure_is_from": "the Materials Project"}, {"formula": "LaBi", "space_group": "Fm-3m", "share_of_atoms": 0.286, "formation_energy_eV_per_atom": -1.305, "structure_is_from": "the Materials Project"}, {"formula": "La2Sb", "space_group": "I4/mmm", "share_of_atoms": 0.214, "formation_energy_eV_per_atom": -1.091, "structure_is_from": "the Materials Project"}], "energy_above_that_mixture_meV_per_atom": 10}, "structure": {"cell": {"a": 9.748, "c": 9.721}, "sites": [["La", "16e", 0.0706, 0.1762, 0.308], ["Bi", "4a", 0, 0, 0], ["Sb", "8d", 0.3718, 0.25, 0.125]], "relaxed_in": "r²SCAN+rVV10", "before_relaxation": {"source": "a calculated one from the Alexandria database", "space_group": "I-42d", "cell": {"a": 9.767, "c": 9.748}, "sites": [["La", "16e", 0.0713, 0.1759, 0.3074], ["Bi", "4a", 0, 0, 0], ["Sb", "8d", 0.3724, 0.25, 0.125]]}}, "notes_on_the_results": {"notes": ["The relaxed crystal is itself among the listed phases, one from Alexandria.", "The magnetic order is undecided, since the lowest states are too close to rank with confidence. DFT often gives a metal weak moments that the real one lacks, so this one's may not be real."]}, "run_times": {"relaxation_and_ground_state": ["The learned potential PET-MAD, first guess at the structure, which DFT may not use (14 atoms): 11 s on 4 vCPUs (AMD EPYC).", "r²SCAN+rVV10 single point, 2 runs (14 atoms): 22 s (72 k-points, light settings) and 40 s (3×3×3 k-mesh, spin-polarised) on 4 vCPUs (AMD EPYC).", "r²SCAN+rVV10 single point, 31 runs: from 13 s (14 atoms, 192 k-points) to 3.6 min (14 atoms, 72 k-points, spin-polarised, light settings) on 16 vCPUs (AMD EPYC), summing to 28 min.", "r²SCAN+rVV10 relaxation (14 atoms, 5×5×5 k-mesh, spin-polarised, 5 steps): 84 s on 16 vCPUs (AMD EPYC).", "r²SCAN+rVV10 single point with band energies (14 atoms, 192 k-points, bands at 59 k-points, spin-polarised): 88 s on 16 vCPUs (AMD EPYC).", "r²SCAN+rVV10 single point with density of states (14 atoms, 45 k-points, 360-point k-mesh for the density of states, spin-polarised): 39 s on 16 vCPUs (AMD EPYC).", "r²SCAN+rVV10+SOC single point with density of states (14 atoms, 45 k-points, 360-point k-mesh for the density of states): 96 s on 16 vCPUs (AMD EPYC).", "Together these used 8.8 vCPU-hours."]}}